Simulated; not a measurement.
{"formula": "BaSr(SO3)2", "space_group": "C2/c", "property": "elastic stiffness", "method": {"name": "r²SCAN, from the stresses under strains of about 1% with the atoms relaxed, at 0 K", "program": "dft", "known_error": "In our tests of r²SCAN on semiconductors and insulators without moments, the bulk modulus was typically 6% from the measured one (167 crystals), and the shear modulus 4%, mostly too high (57)."}, "notes": ["The constants are the independent ones, in Voigt's notation, with x along a and y in the plane of a and b.", "The first three moduli are a polycrystal's, as Hill's means of Reuss's and Voigt's bounds, and they give the sound speeds and the Debye temperature. The hydrostatic bulk modulus is a single crystal's, in the limit of zero pressure. The minimum conductivity is Cahill's estimate of what vibrations alone would carry in the same solid fully disordered, at high temperature, and isn't the crystal's.", "An elastically stable crystal can still have unstable vibrations.", "The remaining notes are on the crystal's structure and ground state.", "The gap in r²SCAN is typically 20 to 30% too narrow, by our tests."], "values": {"bulk_modulus_GPa": 47.8, "shear_modulus_GPa": 22.2, "young_modulus_GPa": 57.8, "poisson_ratio": 0.3, "elastically_stable": true, "elastic_constants_GPa": {"C11": 75.3, "C12": 43.9, "C13": 27.3, "C22": 99.1, "C23": 28.1, "C33": 81.9, "C44": 21.2, "C55": 17.5, "C66": 31.5, "C15": 9.5, "C25": -5.3, "C35": 13.2, "C46": -0.8}, "density_g_per_cm3": 4.02, "hydrostatic_bulk_modulus_GPa": 45.0, "bulk_modulus_bounds_GPa": [45.0, 50.5], "shear_modulus_bounds_GPa": [20.0, 24.5], "universal_anisotropy_index": 1.3, "bulk_over_shear_modulus": 2.15, "young_moduli_along_x_y_z_GPa": [47.3, 61.0, 60.9], "linear_compressibilities_along_x_y_z_per_TPa": [9.9, 2.16, 10.2], "longitudinal_sound_speed_km_per_s": 4.39, "transverse_sound_speed_km_per_s": 2.35, "mean_sound_speed_km_per_s": 2.63, "debye_temperature_K": 311, "minimum_lattice_thermal_conductivity_W_per_m_K": 0.8}, "structure": {"cell": {"a": 8.63, "b": 10.676, "c": 7.263, "beta": 108.18}, "sites": [["Ba", "4e", 0, 0.1485, 0.25], ["Sr", "4e", 0, 0.5678, 0.25], ["S", "8f", 0.2079, 0.1349, 0.7883], ["O", "8f", 0.1063, 0.3725, 0.1031], ["O", "8f", 0.186, 0.0361, 0.6285], ["O", "8f", 0.1852, 0.2614, 0.685]], "relaxed_in": "r²SCAN", "starting_structure": "a calculated one from the Alexandria database"}, "ground_state": {"method": "r²SCAN", "program": "dft", "energy_above_hull_meV_per_atom": 121, "magnetic_order": "none"}, "run_times": {"this_property": ["r²SCAN relaxation in a fixed cell for the elastic constants, 9 runs (20 atoms, 63 k-points): from 10 s to 34 s (both of those: 6 steps) on 16 vCPUs, summing to 2.8 min."]}}